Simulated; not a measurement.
{"formula": "AgAl3As2Te2", "space_group": "P-4m2", "property": "point defect", "of": {"defect": "Mg on Al's site", "site": ["Al", "2f", 0.5, 0.5, 0.2775]}, "method": {"name": "HSE06 supercell at one k-point, with the atoms held where r²SCAN+rVV10 left them after a search in PBEsol, and corrected for its size", "program": "VASP 6.6.1, with our DFT code for the band gap and the permittivities, and pydefect 0.10.1 for the correction"}, "notes": ["Charges from +1 to −1 were calculated, in a supercell of 64 atoms whose images lie 11.7 Å apart. There, at one mean-value k-point, away from Γ, VASP relaxed nine defect structures with PBEsol, and then, with r²SCAN+rVV10, the best at each charge that the defect held. A relaxation stops, often at its first step in the second functional, once it is predicted to gain under 4 meV more in the first or 8 meV in the second, and that gain is counted. One that runs out of steps may have up to 50 meV left. The size correction (after Kumagai and Oba) uses a static permittivity of 9.8. Of two sites it is on the one that is lowest at a charge of −1, by 0.14 eV in PBEsol. Its other charges were started only there, and on another site its levels may differ.", "Only the nearest neighbours are listed, so longer bonds may be left out.", "The remaining notes are on the crystal's structure and ground state.", "r²SCAN+rVV10 puts Cu's and Ag's filled d levels too high, so such a compound's gap is typically 0.6 to 1.1 eV too narrow, and can close."], "caution": "Some of these results are doubtful; see the notes after them.", "structure": {"cell": {"a": 4.123, "c": 12.369}, "sites": [["Ag", "1a", 0, 0, 0], ["Al", "1d", 0, 0, 0.5], ["Al", "2f", 0.5, 0.5, 0.2775], ["As", "2g", 0, 0.5, 0.3886], ["Te", "2g", 0, 0.5, 0.8522]], "relaxed_in": "r²SCAN+rVV10", "starting_structure": "a calculated one, made by putting other elements into a structure from the Materials Project or the Crystallography Open Database and relaxing it with the learned potential PET-OMat"}, "values": {"host_band_gap_eV": 1.53, "stable_charges": [0, -1], "further_charges_may_be_stable": true, "transition_levels": [{"charges": "0/-1", "above_valence_band_eV": null, "below_conduction_band_eV": null}]}, "ground_state": {"method": "r²SCAN+rVV10", "program": "our DFT code", "energy_above_hull_meV_per_atom": 32, "magnetic_order": "none"}, "notes_on_the_results": {"notes": ["VASP then ran HSE06 on two of the defect's structures and on the perfect cell, with the atoms held. Those are the states that were stable in r²SCAN or might become so, and the hybrid hasn't tested any other charge. The valence-band top is the perfect cell's highest level, moved by r²SCAN's step from its k-point to the true top, and the gap of 1.5 eV is HSE06's by our DFT code. These values leave out spin–orbit coupling, which narrows the ground state's gap by 0.03 eV.", "As the Fermi level rises through the gap, the defect's charge goes from 0 to −1. (0/−1) isn't settled: at a charge of 0, the search for a trapped hole found only one that has at most a quarter of its orbital on any one atom, and whose depth this method can't give. It isn't known whether the defect can turn positive.", "Counting from the valence-band top, the study from r²SCAN+rVV10's energies, in the same gap, has (0/−1) not settled.", "At a charge of −1, it has 2 As at 2.58 Å and 2 Te at 2.71 Å, where Al had 2 As at 2.48 Å and 2 Te at 2.61 Å.", "In HSE06 some of the charge is in a band at a charge of 0, so that state is left out.", "These further numbers aren't settled. A state at a charge of 0 isn't counted, since some of the charge is in a band. If it is counted, then by HSE06's own states, at 0 and −1, (0/−1) lies 0.15 eV above the valence-band top. The energy of a hole in a wide orbital depends on the cell. At its one k-point, the perfect crystal's highest filled level lies 0.02 eV below the valence-band top, and the hole gains up to 0.08 eV by exchange with itself."], "on_the_method": {"known_error": "Only two deep acceptors' levels were checked, which were 0.06 and 0.13 eV deeper than measured."}}, "run_times": {"this_property": ["Our DFT code, r²SCAN single point, 2 runs (8 atoms): 10 s (50 k-points) and 10 s (243 k-points) on 4 vCPUs.", "Our DFT code, r²SCAN single point with band energies, 2 runs (8 atoms, 50 k-points): 9 s (bands at 10 k-points) and 12 s (bands at 42 k-points) on 4 vCPUs (AMD EPYC).", "Our DFT code, HSE06 single point with band energies (8 atoms, 147 k-points, bands at 3 k-points): 1.8 min on 16 vCPUs (AMD EPYC).", "Our DFT code, r²SCAN single point with band energies (8 atoms, 147 k-points, bands at 4 k-points): 8 s on 4 vCPUs (AMD EPYC).", "Our DFT code, r²SCAN DFPT Γ-point phonons, permittivity and Born charges with their ground state (8 atoms, 128 k-points, 432-point k-mesh for the density and further k-points of its own for the field's response): 54 s on 16 vCPUs (AMD EPYC).", "pydefect, finite-size charge corrections, 14 runs: 2 to 3 s each on 4 vCPUs (AMD EPYC), summing to 34 s.", "Its runs, timed or not, include those on the perfect crystal, and the semilocal search for the defect's structures."]}}